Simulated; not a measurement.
{"formula": "CsPuSn2Br8", "space_group": "P-1", "property": "magnetic ground state among collinear orders", "method": {"name": "r²SCAN+rVV10", "program": "dft", "known_error": "On compounds of Ce, Yb and the actinides in our tests, it told rightly whether a magnet has a net moment or is an antiferromagnet in 29 of 41, and gave moments to 30 of 43 that have no magnetic order."}, "notes": ["The moments are spins alone, and a site's is that within a sphere whose radius is about 0.4 of its atom's shortest bond.", "The values with spin–orbit coupling rest on a further run, with no atom moved and the spins started along c. All the others leave it out. A small change in an actinide's spin doesn't show that the coupling matters little.", "A partly filled 5f shell has several states in r²SCAN, and a calculation can end in one that is up to 0.1 eV per atom above the lowest, with another gap and another ranking of the magnetic orders.", "The moments on plutonium are the spins alone, without the orbital moment, which opposes the spin and is usually as large or larger. The real moments on plutonium, and their order, may be quite different, or they may vanish. With five 5f electrons plutonium's real moment is about 1 μB at most, and with six it is zero, so a larger spin here doesn't mean a larger real moment.", "r²SCAN puts the filled 5f levels of plutonium too high and the empty ones too low, so the real gap may be much wider than r²SCAN's, as it was by 1.5 to 2 eV in our tests of three dioxides.", "With spin–orbit coupling a gap in r²SCAN+rVV10 is usually too narrow, so it needn't be nearer the real one than the gap without."], "caution": "Some of these results are doubtful; see the notes after them.", "values": {"magnetic_order": "ferromagnetic", "kind_of_order_is_decided_in_this_method": false, "net_moment_μB_per_formula_unit": 5.0, "magnetisation_T": 0.13, "site_moments_μB": {"Pu": 4.8}, "with_spin_orbit": {"sizes_of_spin_moments_μB": {"Pu": 4.62}, "net_spin_moment_μB_per_formula_unit": 4.85}, "without_it_on_the_same_k_points": {"sizes_of_spin_moments_μB": {"Pu": 4.8}, "net_spin_moment_μB_per_formula_unit": 5.0}, "list_of_orders": [{"order": "spins opposed in none of the Pu–Pu pairs at 6.68 Å, all at 6.87 Å and none at 9.84 Å", "energy_meV_per_magnetic_atom": -2.0}, {"order": "spins opposed in all of the Pu–Pu pairs at 6.68 Å, none at 6.87 Å and all at 9.84 Å", "energy_meV_per_magnetic_atom": -0.9}, {"order": "spins opposed in none of the Pu–Pu pairs at 6.68 Å, none at 6.87 Å and all at 9.84 Å", "energy_meV_per_magnetic_atom": -0.4}, {"order": "spins opposed in all of the Pu–Pu pairs at 6.68 Å, none at 6.87 Å and none at 9.84 Å", "energy_meV_per_magnetic_atom": -0.2}, {"order": "parallel spins", "energy_meV_per_magnetic_atom": 0}]}, "structure": {"cell": {"a": 6.683, "b": 6.872, "c": 9.843, "alpha": 79.86, "beta": 82.4, "gamma": 89.55}, "sites": [["Cs", "1a", 0, 0, 0], ["Pu", "1b", 0, 0, 0.5], ["Sn", "2i", 0.5046, 0.5243, 0.2434], ["Br", "2i", 0.2504, 0.355, 0.4821], ["Br", "2i", 0.2727, 0.8869, 0.2822], ["Br", "2i", 0.2562, 0.8391, 0.7022], ["Br", "2i", 0.2317, 0.4472, 0.0834]], "relaxed_in": "r²SCAN+rVV10", "starting_structure": "a calculated one from the Alexandria database"}, "ground_state": {"method": "r²SCAN+rVV10", "program": "dft", "energy_above_hull_meV_per_atom": 82}, "notes_on_the_results": {"notes": ["By their coarse meshes of k-points, the list's energies can be several meV off.", "The crystal's relaxation moved far from the starting structure.", "The magnetic order is undecided, since the lowest states are too close to rank with confidence. One of them has opposed spins and no net moment, and the values are for another.", "This is the lowest state found from 12 collinear starts. The list's distances and energies, per Pu, are from rougher runs with fewer k-points, on the structure relaxed from parallel spins. With the full k-points, and relaxed only where that promised a gain, the best other state lies 0.2 meV per Pu higher. The list leaves out further states, from +0.2 up."]}}